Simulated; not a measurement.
{"formula": "Ba2YFeO5", "space_group": "P2_1/c", "property": "relaxed structure and formation energy", "method": {"name": "r²SCAN+U (U = 2.5 eV on Fe)", "program": "dft", "known_error": "On oxides and halides with a U in our tests, it missed measured formation enthalpies by 0.03 eV per atom and volumes by 1% on average. Its competing phases and elements may have used one too. Put on one zero, their energies agreed within 0.13 meV per atom in nine of ten, but about one magnetic run in fifty ended in another state."}, "notes": ["The hull is built from a list of measured and predicted phases of these elements, in the same method. Most of those were relaxed by a learned potential and then loosely by DFT, which in a few left the potential's cell as it was.", "The energies of the metals with a U, and of O₂, F₂ and Cl₂, each have a shift that is fitted to measured formation enthalpies.", "A label such as Ba1 counts that element's sites, in the structure's order.", "The formation energy is relative to bcc Ba, hcp Y (ferromagnetic in r²SCAN, unlike the real metal; the moments lower that metal by about 40 meV per Y atom), Fe's fitted energy and O₂'s fitted energy.", "Our list of phases has no other structure of this formula, so none was compared.", "Its gap is called direct or indirect in the zone of the magnetic cell, which is twice as large as the crystal's primitive cell and folds its bands.", "In our tests on oxides, the gap in r²SCAN with a U missed measured ones by 0.5 eV on average, and was about as often too wide as too narrow.", "r²SCAN+U can choose the wrong magnetic order, or give one to a crystal that really has none."], "structure": {"cell": {"a": 7.837, "b": 6.085, "c": 14.631, "beta": 120.41}, "sites": [["Ba", "4e", 0.1127, 0.241, 0.1184], ["Ba", "4e", 0.366, 0.738, 0.3479], ["Y", "4e", 0.138, 0.2516, 0.87], ["Fe", "4e", 0.3411, 0.7353, 0.0837], ["O", "4e", 0.0289, 0.5507, 0.7751], ["O", "4e", 0.1588, 0.735, 0.6314], ["O", "4e", 0.2555, 0.5492, 0.4761], ["O", "4e", 0.2899, 0.046, 0.5212], ["O", "4e", 0.3858, 0.2343, 0.8226]], "relaxed_in": "r²SCAN+U (U = 2.5 eV on Fe)", "before_relaxation": {"source": "a calculated one from the Materials Project", "space_group": "P2_1/c", "cell": {"a": 7.937, "b": 6.181, "c": 14.808, "beta": 120.37}, "sites": [["Ba", "4e", 0.1109, 0.2492, 0.1188], ["Ba", "4e", 0.3624, 0.7367, 0.346], ["Y", "4e", 0.1395, 0.2494, 0.8705], ["Fe", "4e", 0.3416, 0.7353, 0.0837], ["O", "4e", 0.0299, 0.5442, 0.7724], ["O", "4e", 0.1548, 0.7459, 0.6291], ["O", "4e", 0.2534, 0.5508, 0.4756], ["O", "4e", 0.2956, 0.047, 0.5214], ["O", "4e", 0.3869, 0.2243, 0.8214]]}}, "values": {"formation_energy_eV_per_atom": -2.951, "energy_above_hull_meV_per_atom": 0, "band_gap_eV": 3.27, "gap_is_direct": true, "least_direct_gap_eV": 3.27, "density_g_per_cm3": 5.51, "volume_Å3_per_atom": 16.72, "magnetic_order": "antiferromagnetic", "kind_of_order_is_decided_in_this_method": true, "net_moment_μB_per_formula_unit": 0.0, "dimensions_of_bonding": 3, "is_polar": false, "nearest_neighbours_Å": {"Fe–O": 1.88, "Y–O": 2.18, "Ba–O": 2.63}, "neighbours": {"Ba1": "10 O at 2.65 to 3.33 Å and 1 Fe at 3.28 Å", "Ba2": "8 O at 2.63 to 3.28 Å [1 more O at 3.44 Å]", "Y": "6 O at 2.18 to 2.37 Å [YO₆ octahedron, angles 82 to 102°]", "Fe": "4 O (1 at 1.88 and 3 at 1.89 Å) [FeO₄ tetrahedron, angles 103 to 121°]", "O1": "2 Y at 2.18 and 2.21 Å (157° apart) and 4 Ba (2 at 2.63 to 2.65 and 2 at 3.20 to 3.22 Å)", "O2": "1 Fe at 1.89 Å, 1 Y at 2.32 Å and 4 Ba at 2.74 to 3.20 Å", "O3": "1 Fe at 1.89 Å, 1 Y at 2.27 Å and 4 Ba (2 at 2.69 to 2.75 and 2 at 3.28 to 3.33 Å)", "O4": "1 Fe at 1.89 Å, 1 Y at 2.27 Å and 3 Ba (1 at 2.73, 1 at 2.76 and 1 at 3.32 Å)", "O5": "1 Fe at 1.88 Å, 1 Y at 2.37 Å and 3 Ba (1 at 2.66, 1 at 2.91 and 1 at 3.24 Å)"}, "shortest_distances_of_other_pairs_Å": {"Ba–Y": 3.57, "Y–Fe": 3.79, "Ba–Ba": 3.86}, "lowest_mixture_of_other_formulas": [{"formula": "Ba6Y2Fe4O15", "space_group": "P2/c", "share_of_atoms": 0.75, "formation_energy_eV_per_atom": -2.765, "structure_is_from": "the Materials Project"}, {"formula": "BaY2O4", "space_group": "Pnma", "share_of_atoms": 0.194, "formation_energy_eV_per_atom": -3.67, "structure_is_from": "the Materials Project"}, {"formula": "BaO", "space_group": "Fm-3m", "share_of_atoms": 0.056, "formation_energy_eV_per_atom": -2.833, "structure_is_from": "the Materials Project"}], "energy_above_that_mixture_meV_per_atom": -6}, "notes_on_the_results": {"notes": ["DFT reaches this structure both by itself and after a learned potential has taken the relaxation's first steps. No distortion of lower symmetry was looked for, except any that an order of spins or orbitals brings, so the crystal may be unstable against one.", "Through its 10 O, Ba1 shares faces with 5 Ba, 4 Y and 1 Fe, edges with 1 Ba and 2 Fe, and corners with 8 Ba and 1 Fe. Through its 8 O, Ba2 shares faces with 3 Ba and 2 Y, edges with 2 Ba, 2 Y and 2 Fe, and corners with 8 Ba and 2 Fe. Through its 6 O, Y shares faces with 6 Ba, edges with 2 Ba, and corners with 2 Y (Y–O–Y 157°) and 4 Fe. Through its 4 O, Fe shares a face with 1 Ba, edges with 4 Ba, and corners with 3 Ba and 4 Y.", "The relaxed crystal is itself among the listed phases, one from the Materials Project, and the Materials Project or the COD lists a sample in its space group.", "Occupations of the d shells' natural orbitals, out of 1 for each spin, with U = 2.5 eV on Fe: Fe, majority 1.00 × 2, 0.99 × 3 and minority 0.24, 0.23, 0.21, 0.14, 0.13."]}, "run_times": {"relaxation_and_ground_state": ["The learned potential PET-OMat, first guess at the structure, which DFT may not use (36 atoms): 15 s on 4 vCPUs (AMD EPYC).", "r²SCAN+U single point, 23 runs (spin-polarised): from 12 s (36 atoms, 18 k-points, light settings) to 2.2 min (72 atoms, 48 k-points) on 16 vCPUs (AMD EPYC), summing to 13 min.", "r²SCAN+U single point (36 atoms, 18 k-points, light settings): 20 s on 4 vCPUs (AMD EPYC).", "r²SCAN+U relaxation, 2 runs (36 atoms, spin-polarised): 26 s (12 k-points, 5 steps) and 28 s (18 k-points, 6 steps) on 16 vCPUs (AMD EPYC).", "r²SCAN+U single point with band energies, 2 runs (72 atoms, 48 k-points, spin-polarised): 3.1 min (bands at 25 k-points) and 6.5 min (bands at 80 k-points) on 16 vCPUs (AMD EPYC).", "Together these used 6.3 vCPU-hours."]}}